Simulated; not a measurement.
{"subject": "Segregation of H as an interstitial to the coincidence interface of Si-terminated NiSi2(111) with O-terminated α-quartz SiO2(0001)", "series": ["Guests as interstitials at the coincidence interface of Si-terminated NiSi2(111) with O-terminated α-quartz SiO2(0001), in which the guest changes", "H as an interstitial at the interfaces of NiSi2 (fluorite), in which the other material or the faces that meet changes"], "method": "Plane-wave PAW r²SCAN, at a cutoff of 540 eV, with no spin–orbit coupling, zero-point energy or entropy. The periodic cell has 179 sites and one guest for every 0.88 nm² of the interface, 10.1 Å from its images. Its size is fixed, and its second interface, whose atoms are held, is 16.6 Å away across the NiSi2. The learned potential PET-MAD proposed forms at the interface from 66 starts. r²SCAN relaxed 7 of those forms, mostly the likeliest to be lowest. The perfect crystal, in a cell of 96 sites, was searched likewise. The potential also started the guest on the host's sites, with that atom pushed into a hole or onto the face, and in further holes. Forms that DFT found lower from those are included. Throughout, the perfect crystal included, the guest is an added atom. It may prefer another sort of site, which isn't compared here. A guest beside a vacancy wasn't tried, and a large one may lie lower there. Nor was it tried on the sites of the SiO2 or inside that, where it may lie lower. Relaxations ran to 0.015 eV/Å, looser than the program's default, on 4 k-points with a Gaussian smearing of 0.25 eV. Each energy is a single point on 24 k-points, at a smearing of 0.15 eV, with a search for lower electronic states, extrapolated to no smearing. In those the program solves a few k-points and interpolates to the rest, which isn't its default, and the search's trials take a coarser mesh. The other cells' meshes are about as dense. The other methods are such single points on r²SCAN's lowest structures, scaled to their own volume of NiSi2: PBEsol (510 eV, lengths × 1.0007) and RPBE (510 eV, lengths × 1.0174). Neighbours are an element's atoms up to 1.25 times as far as its nearest. A segregation energy is a form's energy less that of the guest's lowest form in the perfect crystal, so a negative one means that the interface binds it. Whether the guest would dissolve or precipitate isn't tested.", "known_errors": "In our tests on 6 cases at interfaces, twice the area moved the lowest segregation energy by 0.04 eV on average (8% of the mean size, and at most 0.11 eV), and the change in the work of separation by 0.07 eV on average (8% of the mean size, and at most 0.18 eV). Harder searches on other potentials found a form over 0.05 eV lower, in the bulk or at the interface, in none of 20 random cases, and on the faces in 4 of 20. None of those tests had a compound wire or SiO2. An added guest in a conducting compound has many forms. ", "lab_check": "Too few measurements could be compared to pass or fail our segregation energies at interfaces. Against the only one, a loosely measured enthalpy at Al's interface with Al₂O₃, r²SCAN bound the guest too weakly, by 57% of the measured size.", "clean_interface": {"method": "r²SCAN", "surface_cells_of_wire_and_partner": [7, 4], "angle_between_their_shortest_lattice_vectors_deg": 19.1, "wire_strain_percent": 0, "partner_principal_strains_percent": [2.4, 2.4], "wire_thickness_A": 16.6, "partner_thickness_A": 10.9, "wire_atoms_in_a_full_layer": 21, "wire_atoms_added_at_the_interface": 6, "wires_outer_layers": [{"atoms": 27, "spacing_from_the_partners_first_layer_A": 3.17}], "pairs_across_the_interface": {"Ni-O": {"shortest_A": 3.16}, "Ni-Si": {"shortest_A": 3.82}, "Si-O": {"shortest_A": 1.61, "within_2.12_A": {"pairs_per_nm2": 9.1, "mean_A": 1.64}}, "Si-Si": {"shortest_A": 3.04}}, "a_layer_of_the_wire": "It has 3 planes, over which its values are means. The outermost plane is 1.77 Å from the partner's first layer.", "work_of_separation_J_m2": 5.64, "parted_face": "The faces keep the interface's own arrangement or number of atoms, so they aren't both perfect.", "work_of_adhesion_against_a_perfect_face_J_m2": 4.92, "work_of_parting_one_layer_within_the_wire_J_m2": 2.64, "bonds_that_the_partners_bare_face_formed_A": {"O-O": [1.61, 1.61, 1.61, 1.62]}, "partner": "Every layer of it has distorted, by 0.22 to 0.83 Å.", "found_by": "learned potentials' searches over translations and the number of the wire's formula units, with the lowest forms relaxed in r²SCAN. The orientation and termination were chosen, and the interface was kept sharp.", "antisites": "The clean interface already has Ni on a site of the crystal's Si (4.9 Å from the plane). Sites here are named by their atoms in the clean cell. So a guest or vacancy in such an atom's place is really on the other sublattice, and its binding includes that antisite's removal, while the other element in its place restores the crystal's order."}, "in_the_perfect_crystal": [{"form": "interstitial", "r²SCAN": {"nearest_site_of_the_clean_cell_A": 2.07, "guest_to_neighbours_A": {"Si": [1.76]}, "guest_Voronoi_volume_A3": 9.3, "largest_move_of_the_host_A": 0.31, "guest_Bader_charge_e": -0.56}}, {"form": "interstitial", "r²SCAN": {"nearest_site_of_the_clean_cell_A": 1.39, "guest_to_neighbours_A": {"Ni": [1.57], "Si": [1.64, 1.64]}, "guest_Voronoi_volume_A3": 9.8, "largest_move_of_the_host_A": 0.25, "guest_Bader_charge_e": -0.72, "above_the_lowest_eV": 0.21}}], "at_the_interface": [{"form": "interstitial, 0.2 Å from the plane, towards the SiO2", "such_places_per_nm2": 1.14, "r²SCAN": {"nearest_site_of_the_clean_cell_A": 1.37, "guest_to_neighbours_A": {"Si": [1.61], "Ni": [1.62]}, "guest_Voronoi_volume_A3": 12.1, "largest_move_of_the_host_A": 0.25, "guest_Bader_charge_e": -0.62, "segregation_energy_eV": -2.06}}, {"form": "interstitial, 0.5 Å from the plane", "such_places_per_nm2": 1.14, "r²SCAN": {"nearest_site_of_the_clean_cell_A": 1.68, "guest_to_neighbours_A": {"Si": [1.5]}, "guest_Voronoi_volume_A3": 20.0, "largest_move_of_the_host_A": 0.18, "guest_Bader_charge_e": -0.66, "segregation_energy_eV": -2.04}}, {"form": "interstitial, on the plane", "such_places_per_nm2": 1.14, "r²SCAN": {"nearest_site_of_the_clean_cell_A": 2.39, "guest_to_neighbours_A": {"Si": [1.51]}, "guest_Voronoi_volume_A3": 18.1, "largest_move_of_the_host_A": 1.14, "guest_Bader_charge_e": -0.69, "segregation_energy_eV": -1.81}}, {"form": "interstitial, 1.4 Å from the plane", "such_places_per_nm2": 1.14, "r²SCAN": {"nearest_site_of_the_clean_cell_A": 1.57, "guest_to_neighbours_A": {"Si": [1.63], "Ni": [1.66]}, "guest_Voronoi_volume_A3": 15.9, "largest_move_of_the_host_A": 0.09, "guest_Bader_charge_e": -0.51, "segregation_energy_eV": -1.62}}, {"form": "interstitial, 1.2 Å from the plane", "such_places_per_nm2": 1.14, "r²SCAN": {"nearest_site_of_the_clean_cell_A": 1.58, "guest_to_neighbours_A": {"Si": [1.6], "Ni": [1.73]}, "guest_Voronoi_volume_A3": 18.5, "largest_move_of_the_host_A": 0.09, "guest_Bader_charge_e": -0.57, "segregation_energy_eV": -1.61}}, {"form": "interstitial, 0.6 Å from the plane", "such_places_per_nm2": 1.14, "r²SCAN": {"nearest_site_of_the_clean_cell_A": 1.6, "guest_to_neighbours_A": {"Si": [1.48]}, "guest_Voronoi_volume_A3": 16.2, "largest_move_of_the_host_A": 0.31, "guest_Bader_charge_e": -0.66, "segregation_energy_eV": -1.59}}], "lowest_form": {"segregation_energy_eV": {"r²SCAN": -2.06, "PBEsol": -1.65, "RPBE": -1.81}, "agreement": "The methods agree on the sign. In r²SCAN, PBEsol and RPBE the interface binds the guest. They span 0.41 eV, or 20% of the largest."}, "cohesion": {"method": "The cell is parted between its two materials by 13 Å of vacuum, with a dipole correction, and relaxed. The change in the work of separation is the guest's energy on the faces less that in its lowest form at the interface (Rice and Wang's measure), so a positive one strengthens it and a negative one embrittles it. This is ideal brittle parting, with no plasticity, and it matters only as far as the guest gathers there. r²SCAN relaxed 5 of the potential's forms on the faces. The two materials stay joined at the cell's second interface.", "lab_check": "This sort missed its lab check, of the sign of a guest's effect on adhesion. With the guest in the lowest form that counted on either face, r²SCAN (in some cases r²SCAN+rVV10) had the right sign in 12 of 13 cases where it lowers a measured adhesion, and in 6 of 11 where it raises one (3 of 11 before we found values on oxides' faces unsound, and stopped counting them). With the guest kept on the wire's face those were 9 of 13 and 9 of 11. Most of the measurements are loose, and a bare face can be far more reactive than a real one.", "doubts": ["The bare oxygen-rich face is far more reactive than a real one, and the lowest way of pairing its oxygens wasn't searched for."], "with_the_guest_on_the_face_of_the_wire": {"form": "added, 0.9 Å beyond the outermost plane of the face of NiSi2, with an atom of Si pushed out of its site", "r²SCAN": {"site_without_the_guest": {"neighbours": "4 Si at a mean 2.41 Å and 1 Ni at a mean 2.61 Å"}, "guest_to_the_pushed_atom_A": 3.94, "guest_off_that_site_A": 1.6, "guest_to_neighbours_A": {"Si": [1.48]}, "largest_move_of_the_host_but_for_the_pushed_atom_A": 1.43, "guest_Bader_charge_e": -0.65, "change_in_work_function_eV": 0.12, "segregation_energy_eV": -2.46}, "change_in_work_of_separation_eV_per_guest": {"r²SCAN": -0.4, "PBEsol": -0.24, "RPBE": -0.31}, "at_this_coverage": {"r²SCAN": {"J_m2": -0.07, "percent_of_the_clean_work": -1.3}}, "agreement": "The methods agree on the sign. In r²SCAN, PBEsol and RPBE it lowers the work of this parting, which may not be the easiest. They span 0.16 eV, or 40% of the largest."}, "with_the_guest_on_the_face_of_the_other_material": "No value is given. That parting may be the easier one.", "notes_on_the_results": {"doubts": ["The clean NiSi2 parts more easily within itself, so this isn't where the joint would break, and its own atoms may also gain by staying on the other face."]}}, "structure": {"about": "The lowest form at the interface, relaxed in r²SCAN, in Å, from the guest outwards. The interface is normal to z.", "cell": [[9.52, 3.298, 0.0], [-7.616, 6.596, 0.0], [-0.195, -0.336, 27.53]], "atoms": "H 0.00 0.00 0.00; Si -0.49 -1.52 -0.17; Ni -0.10 0.52 -1.53; O -1.96 -1.45 0.54; Si -0.10 2.54 -0.35; O 1.05 2.25 0.77; O 0.47 -2.44 0.75; O 2.59 -0.08 0.84; Si 1.87 1.14 1.66; O 0.83 0.39 2.63; Si -0.05 -1.78 -2.40; O -1.82 0.40 2.43; Si -2.83 -0.42 1.46; Si -1.98 1.60 -2.29; Si 2.03 1.59 -2.27; Si -0.56 0.27 3.45; O -1.30 3.30 0.46; Ni 1.83 -0.53 -3.13; O -3.61 0.68 0.54; Ni -1.88 -0.53 -3.16; Ni 0.08 2.76 -2.55; Si 3.86 -0.30 -0.20; Si 0.00 0.70 -3.94; Si 0.84 -3.71 1.69; O 2.99 2.00 2.43; O -0.63 -1.18 4.16; Si 3.99 1.97 -0.92; O 1.73 -3.15 2.91; Si 3.81 -1.57 -2.25; O -3.89 -1.31 2.31; Si -3.74 -1.70 -2.43; O -0.59 1.46 4.53; O -0.51 -4.42 2.20; Si 1.95 -2.76 -3.70; Ni 0.06 -3.97 -3.12; Si -1.83 -2.79 -3.83; Si -5.11 0.85 -0.13; O 5.13 -0.88 0.65; O 3.27 -1.35 4.04; Si -3.79 0.56 -3.81; Si 3.25 -2.81 3.34; Si 3.83 0.44 -3.84; O 4.21 -2.87 2.04; Ni -3.72 2.80 -3.06; O 0.81 3.70 4.10; Si -1.71 3.75 -3.82; Si 1.82 3.69 -3.83; Si 1.90 -0.59 -5.39; Si -1.86 -0.62 -5.42; Si -1.17 -2.32 5.17; Ni 0.02 2.70 -5.15; Si 0.08 2.77 5.21; O -1.72 -3.61 4.37; Si 5.56 -2.23 1.44; Si -5.17 -1.15 3.30; Ni 0.01 0.41 -6.25; O 4.30 1.03 4.45; O -5.96 1.74 0.91; Si -5.61 1.60 -2.34; Si 3.70 -0.29 5.18; O -5.04 0.31 3.96; O -3.87 2.66 4.38; Ni -5.68 -0.63 -3.21; O 2.42 0.05 6.12; Ni 5.79 -0.60 -3.15; Si 0.04 -3.91 -5.38; O 0.07 -2.77 6.10; O -2.44 -1.76 5.99; O 1.15 2.31 6.32; O -3.29 0.72 5.95; Si -4.50 1.35 5.07; O -1.11 3.63 5.85; Ni 1.94 -2.79 -6.11; Ni -1.88 -2.84 -6.17; Si -3.76 2.72 -5.34; Si 0.03 -1.74 -6.89; Ni -3.74 0.53 -6.15; Si -1.79 1.67 -6.84; Ni 3.80 0.52 -6.17; O 6.53 -1.81 2.65; Si 1.83 1.66 -6.85; Si 1.70 1.05 7.18; Ni -1.97 3.85 -6.20; Si -3.07 -0.59 6.89; Ni 2.02 3.85 -6.20; O 4.89 -0.88 6.08; Si -5.67 -0.58 -5.44; Si 5.71 -0.60 -5.41; Si 0.96 -3.86 6.89; O 0.44 0.38 7.94; Si -3.78 -1.70 -6.88; Si 3.80 -1.67 -6.90; Si 7.66 -1.61 -2.28; O -2.05 -0.38 8.11; O -5.79 1.77 5.93; Si 0.02 0.52 -8.50; O 2.01 -3.01 7.80; Si 7.96 -1.54 3.34; O -4.55 -0.90 7.45; O 2.73 1.50 8.32; Si -0.79 0.14 8.96; Si -5.64 1.63 -6.89; Si 1.93 -2.79 -8.44; Si -1.87 -2.83 -8.45; Si 5.74 -1.99 6.87; Si -3.76 0.53 -8.44; Si 3.80 0.52 -8.46; Ni 0.03 -1.70 -9.21; Si -1.89 3.81 -8.47; O 4.71 -2.92 7.69; Si 1.93 3.80 -8.47; Ni -1.89 1.62 -9.25; Ni 1.93 1.60 -9.26; Si 3.41 -3.06 8.62; O -0.91 -3.08 9.23; Si -1.32 -4.52 8.62; O -1.34 1.43 9.78; Ni -3.78 -1.69 -9.19; Ni 3.82 -1.68 -9.24; Si -1.87 -0.60 -9.97; O -0.32 -0.87 10.19; Si 1.92 -0.60 -10.03; Si 0.02 2.70 -10.02; Si -5.43 -1.08 8.80; Si 7.64 -1.81 -6.82; O 6.83 -1.19 7.76; O 3.46 -1.85 9.69; O -4.15 2.12 9.39; Si 0.02 -3.89 -9.99; O 0.30 4.34 9.84; O -4.49 -2.02 9.75; Ni -5.68 1.62 -9.22; Si -0.40 -2.49 10.69; O -7.66 1.72 7.68; Si -3.79 2.72 -10.01; O -5.86 0.27 9.60; Si -5.67 -0.58 -9.97; Si 5.73 -0.59 -9.98; Si -2.03 1.42 11.30; Si 0.02 -1.69 -11.55; Si 1.77 1.30 11.55; Si -5.12 1.41 10.55; Si -1.90 1.62 -11.59; Si 1.94 1.58 -11.60; Si 3.58 -2.00 11.33; Ni 7.63 -1.71 -9.24; Ni -0.17 0.15 12.16; Si -4.03 -1.99 11.34; Si -3.77 -1.69 -11.54; Si 3.83 -1.69 -11.58; Ni -1.88 -0.59 -12.26; Ni 1.62 -3.28 11.92; Ni 1.92 -0.64 -12.35; Ni 0.03 2.67 -12.35; Ni -2.11 -3.08 12.15; Ni -3.90 0.24 12.13; Ni 3.60 0.15 12.26; Ni 0.01 -3.87 -12.28; Ni -2.12 3.52 12.21; Ni 1.69 3.43 12.33; Si 1.69 -1.06 12.76; Si -5.69 1.62 -11.55; Si -0.23 2.35 12.79; Si -2.07 -0.93 12.85; Si 0.01 0.45 -13.14; Ni -3.81 2.72 -12.31; Ni -5.65 -0.59 -12.27; Si -0.23 -4.26 12.83; Si -1.88 -2.78 -13.13; Ni 5.73 -0.58 -12.29; Si 3.83 0.51 -13.06; Si -4.03 2.42 12.82; Si -3.76 0.52 -13.14; Si 1.89 -2.83 -13.27; Si 1.97 3.84 -13.02; Si -1.89 3.82 -13.09; Si 7.44 -2.05 11.41; Si 5.53 -0.89 12.77; Si 7.63 -1.70 -11.59; Si -5.83 -0.89 12.83"}, "run_times": ["relaxations with the learned potential PET-MAD, which propose the guest's sites, 4 runs (96 to 179 atoms): 233 to 1,131 s each on 16 vCPUs (AMD EPYC, Intel Xeon).", "r²SCAN relaxation, 16 runs (96 to 180 atoms): 122 to 728 s each on 8 vCPUs (AMD EPYC, AMD EPYC 9755, Intel Xeon).", "r²SCAN single point, with a search for lower electronic states, in the DFT code, 3 runs (96 to 97 atoms): 524 to 617 s each on 8 vCPUs (AMD EPYC).", "PBEsol stresses of the perfect crystal, for its lattice, in the DFT code (3 atoms): 6 s on 16 vCPUs (AMD EPYC).", "PBEsol single point, with a search for lower electronic states, in the DFT code, 2 runs (96 to 97 atoms): 256 to 288 s each on 8 vCPUs (AMD EPYC, Intel Xeon).", "RPBE stresses of the perfect crystal, for its lattice, in the DFT code (3 atoms): 6 s on 16 vCPUs (AMD EPYC).", "RPBE single point, with a search for lower electronic states, in the DFT code, 2 runs (96 to 97 atoms): 368 to 487 s each on 8 vCPUs (Intel Xeon).", "r²SCAN single point, with a search for lower electronic states, in the DFT code, 11 runs (179 to 180 atoms): 731 to 3,480 s each on 16 vCPUs (AMD EPYC, Intel Xeon).", "PBEsol single point, with a search for lower electronic states, in the DFT code, 3 runs (179 to 180 atoms): 334 to 404 s each on 16 vCPUs (AMD EPYC).", "RPBE single point, with a search for lower electronic states, in the DFT code, 3 runs (179 to 180 atoms): 394 to 550 s each on 16 vCPUs (AMD EPYC, Intel Xeon).", "r²SCAN relaxation, 7 runs (179 to 180 atoms): 273 to 1,398 s each on 16 vCPUs (AMD EPYC, AMD EPYC 9755, Intel Xeon).", "r²SCAN relaxation, 4 runs (179 to 180 atoms): 16 to 28 s each on one H100.", "PBEsol single point, with a search for lower electronic states, in the DFT code, 2 runs (180 atoms): 33 to 47 s each on one H100.", "RPBE single point, with a search for lower electronic states, in the DFT code, 2 runs (180 atoms): 32 to 34 s each on one H100."]}